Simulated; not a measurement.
{"formula": "Sr4Ta2O9", "space_group": "P6_3/m", "property": "dielectric response", "method": {"name": "r²SCAN perturbation theory, at 0 K", "program": "dft", "known_error": "In our tests against measurements, in r²SCAN, electronic permittivities under 5, in transition metals' compounds, were typically 10% off (4 crystals), and static ones under 20 were 4% off (85, mostly measured at room temperature)."}, "notes": ["The indices and the reflectance, at normal incidence, hold well below the gap and above the vibrations, and the polarisability is by Clausius and Mossotti's relation. A single permittivity is a mean over directions, and the single index and the reflectance follow from the mean electronic permittivity. The principal indices are listed lowest first, and the birefringence is their spread.", "Tensors have x along a and y in the plane of a and b, and a Born tensor is that of the atom at its site's listed position, with a row for each direction of the field. An element's sites are numbered in the structure's order.", "The listed frequencies are harmonic, at Γ and transverse, with each degenerate set given once. Stability away from Γ wasn't calculated.", "The values leave out spin–orbit coupling.", "The remaining notes are on the crystal's structure and ground state.", "In a wide-gap oxide of Ti, V, Nb, Ta, Mo or W, the gap in r²SCAN is typically 0 to 15% below the measured edge of absorption, by our tests."], "values": {"static_permittivity": 18.4, "electronic_permittivity": 3.43, "ionic_permittivity": 15.0, "refractive_index": 1.85, "principal_refractive_indices": [1.788, 1.884, 1.884], "birefringence": 0.097, "reflectance_below_the_gap": 0.089, "electronic_polarisability_Å3_per_formula_unit": 25.2, "static_permittivity_tensor": [[15.4, 0, 0], [0, 15.4, 0], [0, 0, 24.4]], "electronic_permittivity_tensor": [[3.55, 0, 0], [0, 3.55, 0], [0, 0, 3.2]], "born_charges_e": [{"site": "Sr1", "mean": 2.43, "tensor": [[2.79, 0.01, 0], [-0.01, 2.79, 0], [0, 0, 1.71]]}, {"site": "Sr2", "mean": 2.92, "tensor": [[2.61, 0.25, 0], [-0.25, 2.61, 0], [0, 0, 3.55]]}, {"site": "Sr3", "mean": 2.51, "tensor": [[2.79, -0.11, 0], [0.11, 2.79, 0], [0, 0, 1.93]]}, {"site": "Ta", "mean": 4.84, "tensor": [[5.11, -0.01, 0], [0.01, 5.11, 0], [0, 0, 4.31]]}, {"site": "O1", "mean": -2.28, "tensor": [[-1.72, -0.33, 0], [-0.34, -2.87, 0], [0, 0, -2.24]]}, {"site": "O2", "mean": -2.2, "tensor": [[-1.76, -0.55, -0.13], [-0.54, -3.01, -0.83], [-0.16, -0.94, -1.84]]}], "infrared_active_frequencies_cm-1": [41, 93, 105, 139, 176, 186, 199, 245, 316, 333, 362, 454, 520, 651, 774], "permittivity_that_each_adds": [5.21, 0.23, 3.17, 0.65, 0.23, 0.47, 1.13, 0.26, 1.69, 0.54, 0.38, 0.04, 0.29, 0.62, 0.05], "other_optical_frequencies_cm-1": [46, 46, 53, 59, 68, 101, 110, 120, 126, 133, 154, 156, 171, 173, 179, 181, 194, 201, 209, 239, 243, 275, 315, 316, 321, 342, 352, 368, 373, 378, 383, 455, 464, 465, 543, 543, 603, 650, 658, 658, 807, 811, 815], "highest_polar_longitudinal_frequency_cm-1": 802}, "measured": ["Measured on Sr4Ta2O9 (phase not stated): static permittivity 38 (ceramic, at microwave frequency).", "Measured on Sr4Ta2O9 (phase not stated): static permittivity 38 (ceramic, microwave frequency)."], "structure": {"cell": {"a": 5.885, "c": 15.69}, "sites": [["Sr", "2a", 0, 0, 0.25], ["Sr", "2b", 0, 0, 0], ["Sr", "4f", "1/3", "2/3", 0.1375], ["Ta", "4f", "1/3", "2/3", 0.6548], ["O", "6h", 0.4495, 0.04, 0.25], ["O", "12i", 0.0823, 0.3506, 0.6029]], "relaxed_in": "r²SCAN", "starting_structure": "a calculated one from the Alexandria database"}, "ground_state": {"method": "r²SCAN", "program": "dft", "energy_above_hull_meV_per_atom": 7, "magnetic_order": "none"}, "notes_on_the_results": {"notes": ["Of the 15.0 that the ions add to the mean permittivity, 5.21 comes from the vibration at 41 cm⁻¹ (kinetic energy 72% Sr, 17% Ta and 11% O), 3.17 from that at 105 cm⁻¹ (52% O and 45% Sr) and 1.69 from that at 316 cm⁻¹ (81% O and 18% Ta). The polar vibrations' mean frequency, weighted by what each adds and taken over inverse squares, is 66 cm⁻¹.", "The lowest optical vibration's kinetic energy is 72% Sr, 17% Ta and 11% O, and the highest one's 98% O.", "The structure's symmetry forbids piezoelectricity.", "The remaining notes are on the crystal's structure and ground state.", "The crystal lies 7 meV per atom above another structure of this formula, one from Alexandria in space group P2_1/c."]}, "run_times": {"this_property": ["r²SCAN DFPT Γ-point phonons, permittivity and Born charges with their ground state (30 atoms, 32 k-points, 32-point k-mesh for the density and further k-points of its own for the field's response): 62 s on 16 vCPUs (AMD EPYC)."]}}